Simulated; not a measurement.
{"formula": "BeCdGe2P4", "space_group": "I-4", "property": "Seebeck coefficient against doping and temperature", "of": {"carriers": "holes"}, "method": {"name": "Boltzmann equation at a constant relaxation time, on r²SCAN's bands with spin–orbit coupling", "program": "The DFT code and BoltzTraP2 26.3.1", "known_error": "In our only tests with gaps over 1 eV in r²SCAN, on three oxides and TiCoSb, whose gaps reach 2.2 eV, it fell short of all 14 measured coefficients, typically by a third."}, "notes": ["Each mass is that of one parabolic band with as many holes and the same conductivity or Seebeck coefficient.", "The values without an axis are for grains of all orientations side by side.", "While one sign of carrier conducts, the coefficient depends on how the relaxation time changes with energy, and not on its length. The second set of values has scattering in proportion to the density of states, which in doped crystals missed measurements by more, nearly always falling short, and sometimes had the wrong sign.", "Doping only moves the Fermi level in the static crystal's bands, which is crude at 10²¹ per cm³. Phonon drag and polarons are left out, and whether the crystal can be so doped or so heated isn't calculated.", "The remaining notes are on the crystal's structure and ground state.", "The gap in r²SCAN is typically 20 to 30% too narrow, by our tests."], "values": {"net_doping_per_cm3": [1e+18, 1e+19, 1e+20, 1e+21], "seebeck_coefficient_microvolt_per_K": {"300 K": [466, 277, 124, 51], "600 K": [596, 400, 220, 97], "900 K": [671, 477, 287, 135]}, "seebeck_coefficient_with_scattering_by_density_of_states_microvolt_per_K": {"300 K": [351, 177, 60, 17], "600 K": [486, 293, 127, 36], "900 K": [559, 367, 184, 58]}, "seebeck_coefficient_by_axis_microvolt_per_K": {"a": {"300 K": [469, 280, 125, 50], "600 K": [596, 399, 218, 96], "900 K": [669, 475, 286, 134]}, "c": {"300 K": [460, 271, 122, 53], "600 K": [596, 400, 223, 99], "900 K": [675, 480, 291, 136]}}, "conductivity_over_relaxation_time_1e18_per_ohm_m_s": {"300 K": [0.066, 0.65, 6.0, 49], "600 K": [0.058, 0.58, 5.6, 47], "900 K": [0.053, 0.52, 5.1, 45]}, "conductivity_over_relaxation_time_by_axis_1e18_per_ohm_m_s": {"a": {"300 K": [0.067, 0.66, 6.3, 49], "600 K": [0.06, 0.6, 5.7, 48], "900 K": [0.054, 0.54, 5.2, 45]}, "c": {"300 K": [0.064, 0.63, 5.5, 48], "600 K": [0.055, 0.55, 5.2, 47], "900 K": [0.05, 0.5, 4.9, 44]}}, "undoped_seebeck_coefficient_microvolt_per_K": {"600 K": -108, "900 K": -31}, "undoped_seebeck_coefficient_with_scattering_by_density_of_states_microvolt_per_K": {"600 K": -384, "900 K": -191}, "undoped_seebeck_coefficient_by_axis_microvolt_per_K": {"a": {"600 K": -148, "900 K": -77}, "c": {"600 K": -8, "900 K": 85}}, "undoped_conductivity_over_relaxation_time_1e18_per_ohm_m_s": {"600 K": 3.9e-05, "900 K": 0.0045}, "undoped_conductivity_over_relaxation_time_by_axis_1e18_per_ohm_m_s": {"a": {"600 K": 4.2e-05, "900 K": 0.0048}, "c": {"600 K": 3.4e-05, "900 K": 0.0039}}, "undoped_carriers_of_each_sign_per_cm3": {"600 K": 300000000000000.0, "900 K": 4.1e+16}, "fermi_level_below_the_valence_band_top_eV": {"300 K": [-0.06, 0.01, 0.1, 0.3], "600 K": [-0.2, -0.08, 0.06, 0.28], "900 K": [-0.37, -0.19, 0.0, 0.25]}, "conductivity_mass_in_electron_masses": {"300 K": [0.43, 0.43, 0.47, 0.58], "600 K": [0.48, 0.49, 0.51, 0.6], "900 K": [0.54, 0.54, 0.55, 0.63]}, "seebeck_mass_in_electron_masses": {"300 K": [0.81, 0.85, 1.0, 1.7], "600 K": [1.1, 1.1, 1.2, 1.7], "900 K": [1.4, 1.4, 1.4, 1.7]}, "highest_power_factor_over_relaxation_time_1e10_W_per_m_K2_s": {"300 K": 13, "600 K": 44, "900 K": 82}, "doping_at_that_power_factor_per_cm3": {"300 K": 1e+21, "600 K": 1e+21, "900 K": 1e+21}, "seebeck_coefficient_at_that_power_factor_microvolt_per_K": {"300 K": 51, "600 K": 97, "900 K": 135}, "with_a_coefficient_of_at_least_100_microvolt_per_K": {"highest_power_factor_over_relaxation_time_1e10_W_per_m_K2_s": {"300 K": 9.9, "600 K": 44}, "doping_at_that_power_factor_per_cm3": {"300 K": 2e+20, "600 K": 9e+20}, "seebeck_coefficient_at_that_power_factor_microvolt_per_K": {"300 K": 100, "600 K": 102}}, "gap_of_these_bands_eV": 1.22}, "structure": {"cell": {"a": 5.444, "c": 10.735}, "sites": [["Be", "2a", 0, 0, 0], ["Cd", "2c", 0, 0.5, 0.25], ["Ge", "2b", 0, 0, 0.5], ["Ge", "2d", 0, 0.5, 0.75], ["P", "8g", 0.2247, 0.2538, 0.8854]], "relaxed_in": "r²SCAN", "starting_structure": "a calculated one from the Open Quantum Materials Database"}, "ground_state": {"method": "r²SCAN", "program": "dft", "energy_above_hull_meV_per_atom": 44, "magnetic_order": "none"}, "notes_on_the_results": {"notes": ["The bands have a gap of 1.22 eV, against a gap of 1.25 eV without spin–orbit coupling.", "Within 0.3 eV of their top, the valence bands have maxima at Γ (one valley), at Γ (one valley, 0.05 eV lower) and at Γ (one valley, 0.27 eV lower).", "The sums count the calculated bands' states within 1.2 eV of the band edges, with BoltzTraP2's limit on the Fermi function's argument (fd._FD_XMAX) set to 60. For the second set, our script finds the mean squared velocity at each energy in bins of 0.005 meV, on up to eight randomly shifted k-meshes.", "BoltzTraP2 interpolated the bands from 446 k-points that symmetry leaves distinct, and misses further points near the edges by about 2 meV. As a check, the sums were repeated with those further points in the interpolation, with other random shifts. That changes the given tables of Seebeck coefficients and conductivities by 2% or less, with a coefficient's size taken as at least 86 μV/K and at most 500.", "The undoped values hang on the gap, and the coefficient above all on the assumption that electrons and holes have the same relaxation time. At 600 and 900 K they hold only for a perfect crystal, since a real one's defects can outnumber so few carriers. At 300 K so few carriers cross the gap that they aren't given.", "The highest power factor is sought among the dopings of 10¹⁷ to 10²¹ per cm³ that give the coefficient the carriers' own sign, and leave the Fermi level within 0.5 eV of the gap. At 300, 600 and 900 K it is still rising at one of those limits. At 300 and 600 K its coefficient is under 100 μV/K in size, so the carriers' own conduction of heat would leave a poor thermoelectric."]}, "run_times": {"this_property": ["r²SCAN+SOC single point with band energies, 4 runs (8 atoms, 75 k-points): from 7 s (bands at 20 k-points) to 36 s (bands at 245 k-points) on 16 vCPUs (AMD EPYC), summing to 81 s.", "BoltzTraP2, band interpolation and Boltzmann transport, 2 runs (8 atoms, 14 bands): 39 s (446 irreducible k-points) and 65 s (482 irreducible k-points) on 4 vCPUs (AMD EPYC).", "BoltzTraP2, band interpolation and search for valleys (8 atoms, 14 bands, 446 irreducible k-points): 19 s on 4 vCPUs (Intel Xeon).", "Together these used 30 vCPU-minutes."]}}